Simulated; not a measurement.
{"formula": "BeAlSiO4(OH)", "space_group": "P2_1/c", "property": "relaxed structure and ground state", "method": {"name": "PBEsol", "program": "dft", "in_general": "The crystal is relaxed with density functional theory in a plane-wave PAW code, using PBEsol, a GGA functional, with spin. DFT starts from a learned potential's guess (PET-MAD or PET-OMat) where that lies near the starting structure, and from the starting structure too where the guess goes far. A few collinear magnetic orders are tried wherever a moment survives, and the relaxation keeps the starting symmetry unless such an order lowers it. All this is at 0 K, for perfectly ordered crystals, without zero-point energy, spin–orbit coupling, a Hubbard U or long-range dispersion forces."}, "values": {"volume_Å3_per_atom": 8.71, "density_g_per_cm3": 3.07, "formation_energy_eV_per_atom": -2.639, "band_gap_eV": 5.44, "least_direct_gap_eV": 5.58, "magnetic_order": "none"}, "structure": {"cell": {"a": 4.634, "b": 14.348, "c": 4.79, "beta": 100.24}, "sites": [["Be", "4e", 0.0436, 0.199, 0.3275], ["Al", "4e", 0.4583, 0.5553, 0.2482], ["H", "4e", 0.5174, 0.2044, 0.4801], ["Si", "4e", 0.0368, 0.6001, 0.6763], ["O", "4e", 0.0293, 0.7004, 0.844], ["O", "4e", 0.1515, 0.623, 0.3773], ["O", "4e", 0.2634, 0.5318, 0.8816], ["O", "4e", 0.2901, 0.0532, 0.8989], ["O", "4e", 0.3795, 0.1685, 0.3425]], "relaxed_in": "PBEsol", "starting_structure": "a measured one from the Crystallography Open Database", "before_relaxation": {"space_group": "P2_1/c", "cell": {"a": 4.634, "b": 14.322, "c": 4.78, "beta": 100.31}, "sites": [["Be", "4e", 0.0429, 0.1994, 0.3259], ["Al", "4e", 0.4571, 0.5553, 0.2488], ["H", "4e", 0.489, 0.198, 0.437], ["Si", "4e", 0.0364, 0.6003, 0.6775], ["O", "4e", 0.0248, 0.6998, 0.8431], ["O", "4e", 0.1521, 0.623, 0.38], ["O", "4e", 0.263, 0.5324, 0.8818], ["O", "4e", 0.2887, 0.0531, 0.8994], ["O", "4e", 0.3794, 0.168, 0.3404]]}}, "measured": ["Measured at an unlisted temperature: a = 4.634 Å, b = 14.322 Å, c = 4.780 Å and β = 100.31° (Hazen et al., American Mineralogist 71, 977, 1986; COD 9001014). The relaxed volume is 0.4% larger. In the measured cell, the relaxed fractional coordinates put every atom but H within 0.03 Å of its measured place, and every H within 0.25 Å. A measured place of H is often rough, above all where it was found with X-rays, which hardly see H and put it too near the atom that it is bonded to."], "notes_on_the_results": {"notes": ["Relaxed BeAlSiO₄(OH): space group P2_1/c, 36 atoms in the primitive cell, 8.71 Å³ per atom, 3.07 g/cm³", "Neighbours: Be has 4 O (1 at 1.61, 1 at 1.63 and 2 at 1.67 Å) [BeO₄ tetrahedron, angles 104 to 113°]. Al has 6 O at 1.86 to 1.97 Å [AlO₆ octahedron, angles 80 to 99°]. H has 1 O at 0.98 Å, and faces 1 O at 2.12 Å (O–H···O 137°). Si has 4 O (1 at 1.63, 1 at 1.64 and 2 at 1.65 Å) [SiO₄ tetrahedron]. O1 has 1 Si at 1.65 Å and 2 Be at 1.67 Å. O2 has 1 Be at 1.63 Å, 1 Si at 1.65 Å and 1 Al at 1.91 Å. O3 and O4 have 1 Si at 1.63 to 1.64 Å and 2 Al at 1.86 to 1.97 Å. O5 has 1 H at 0.98 Å, 1 Be at 1.61 Å and 1 Al at 1.87 Å. The shortest Be–Si distance is 2.77 Å, Be–Be 2.81 Å, Al–Al 2.86 Å, Be–Al 3.08 Å, Al–Si 3.14 Å and Si–Si 3.32 Å.", "DFT ends in this structure both from the starting structure and from a learned potential's guess.", "Formation energy: −2.639 eV per atom, from hcp Be (space group P6_3/mmc), fcc Al (space group Fm-3m), H₂ molecules, Si (space group Fd-3m) and O₂ molecules.", "Magnetism: no moments survive from a start with parallel spins.", "Band gap (PBEsol): 5.44 eV, indirect, from the zone-boundary point k = (0, 0, 0.5) to Γ. The least direct gap is 5.58 eV, at Γ. Here k is in the reciprocal axes of the conventional cell."]}, "run_times": {"this_calculation": ["The learned potential PET-MAD, first guess at the structure, which DFT may not use (36 atoms): 20 s on 4 vCPUs (AMD EPYC).", "PBEsol single point, 2 runs (36 atoms, 30 k-points, spin-polarised): 27 to 28 s each on 4 vCPUs (Intel Xeon).", "PBEsol single point (36 atoms, 120 k-points): 10 s on 16 vCPUs (AMD EPYC).", "PBEsol relaxation, 2 runs (36 atoms, 7 steps): 7 s (30 k-points) and 8 s (24 k-points) on 16 vCPUs.", "PBEsol single point with band energies (36 atoms, 30 k-points, bands at 82 k-points): 8 s on 16 vCPUs (AMD EPYC).", "PBEsol single point with band energies (36 atoms, 30 k-points, bands at 20 k-points): 15 s on 4 vCPUs (Intel Xeon).", "Together these used 15 vCPU-minutes."]}}